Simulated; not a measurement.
{"formula": "KAl3(SO4)2(OH)6", "space_group": "R-3m", "property": "formation and cohesive energy", "units": {"formation energy": "eV per atom", "cohesive energy": "eV per atom"}, "notes": ["The measured volume is a single paper's, mostly at room temperature, and other papers' can differ from it by 1 or 2%.", "These energies are for 0 K, without zero-point motion, and without spin–orbit coupling unless their method names it.", "The starting structure is a measured one from the Crystallography Open Database, with 26 atoms in the primitive cell.", "A method without structure_from relaxed the crystal itself. Its time sums all of its runs on this crystal, with any search of magnetic orders. A method with structure_from starts from that ground state, whose runs its time leaves out, and so does one with relaxed_again_from, which then relaxes the crystal by its own method. Runs on elements and free atoms, which many crystals share, are mostly left out too. Machines differ, so like runs' times can differ severalfold. K-points are counted before symmetry."], "calculated": {"the local density approximation": [{"method": "LDA", "program": "our DFT code", "notes": ["Its PAW files were made for PBE, and in tests two programs' LDA formation energies typically differed by 0.01 eV per atom, and by 0.02 in oxides."], "values": {"formation energy": -2.188}, "volume_above_measured_percent": -6.6, "vCPU_hours": 0.078, "longest_run": "Our DFT code, LDA single point (26 atoms, 50 k-points, spin-polarised): 13 s on 4 vCPUs (AMD EPYC)"}], "GGAs": [{"method": "BLYP", "program": "our DFT code", "values": {"formation energy": -1.823}, "volume_above_measured_percent": 8.1, "vCPU_hours": 0.1, "longest_run": "Our DFT code, BLYP relaxation (26 atoms, 50 k-points, 10 steps): 17 s on 4 vCPUs (AMD EPYC)"}, {"method": "PBE", "program": "our DFT code", "values": {"formation energy": -1.821}, "volume_above_measured_percent": 4.6, "vCPU_hours": 0.1, "longest_run": "Our DFT code, PBE relaxation (26 atoms, 50 k-points, 10 steps): 24 s on 4 vCPUs (AMD EPYC)"}, {"method": "PBEsol", "program": "our DFT code", "values": {"formation energy": -1.933}, "volume_above_measured_percent": -1.3, "vCPU_hours": 0.082, "longest_run": "Our DFT code, PBEsol relaxation (26 atoms, 50 k-points, 7 steps): 17 s on 4 vCPUs (AMD EPYC)"}, {"method": "revPBE", "program": "our DFT code", "values": {"formation energy": -1.671}, "volume_above_measured_percent": 11.2, "vCPU_hours": 0.12, "longest_run": "Our DFT code, revPBE relaxation (26 atoms, 50 k-points, 11 steps): 23 s on 4 vCPUs (AMD EPYC)"}, {"method": "RPBE", "program": "our DFT code", "values": {"formation energy": -1.662}, "volume_above_measured_percent": 13.1, "vCPU_hours": 0.11, "longest_run": "Our DFT code, RPBE relaxation (26 atoms, 50 k-points, 11 steps): 22 s on 4 vCPUs (AMD EPYC)"}], "GGAs with dispersion forces": [{"method": "BEEF-vdW", "program": "VASP 6.6.1", "values": {"formation energy": -1.805}, "volume_above_measured_percent": 6.5}, {"method": "optB86b-vdW", "program": "VASP 6.6.1", "values": {"formation energy": -1.946}, "volume_above_measured_percent": -0.6}, {"method": "optB88-vdW", "program": "VASP 6.6.1", "values": {"formation energy": -1.98}, "volume_above_measured_percent": -0.1}, {"method": "PBE+D3", "program": "our DFT code", "values": {"formation energy": -1.889}, "volume_above_measured_percent": -0.2, "vCPU_hours": 0.1, "longest_run": "Our DFT code, PBE+D3 relaxation (26 atoms, 50 k-points, 7 steps): 20 s on 4 vCPUs (AMD EPYC)"}, {"method": "rev-vdW-DF2", "program": "VASP 6.6.1", "values": {"formation energy": -1.933}, "volume_above_measured_percent": -0.3}, {"method": "revPBE+D3", "program": "our DFT code", "values": {"formation energy": -1.803}, "volume_above_measured_percent": -0.1, "vCPU_hours": 0.094, "longest_run": "Our DFT code, revPBE+D3 relaxation (26 atoms, 50 k-points, 7 steps): 18 s on 4 vCPUs (AMD EPYC)"}, {"method": "rVV10", "program": "VASP 6.6.1", "values": {"formation energy": -1.934}, "volume_above_measured_percent": 0.6}, {"method": "vdW-DF-cx", "program": "VASP 6.6.1", "values": {"formation energy": -1.912}, "volume_above_measured_percent": -0.7}, {"method": "vdW-DF2", "program": "VASP 6.6.1", "values": {"formation energy": -1.92}, "volume_above_measured_percent": 5.3}, {"method": "vdW-DF3-opt2", "program": "VASP 6.6.1", "values": {"formation energy": -1.968}, "volume_above_measured_percent": -1.2}], "meta-GGAs": [{"method": "LAK", "program": "VASP 6.6.1", "values": {"formation energy": -2.019}, "volume_above_measured_percent": -0.6}, {"method": "MS2", "program": "VASP 6.6.1", "values": {"formation energy": -1.885}, "volume_above_measured_percent": 0.0}, {"method": "revTPSS", "program": "VASP 6.6.1", "notes": ["In our tests this functional took one or more elements, which it isn't run on, to energies that seem too low by over 0.1 eV per atom. A compound could do the same."], "values": {"formation energy": -1.789}, "volume_above_measured_percent": 2.0}, {"method": "r²SCAN", "program": "our DFT code", "values": {"formation energy": -1.997, "cohesive energy": 4.74}, "volume_above_measured_percent": -0.7, "vCPU_hours": 0.18, "longest_run": "Our DFT code, r²SCAN relaxation (26 atoms, 3×3×3 k-mesh, 10 steps): 23 s on 4 vCPUs (AMD EPYC)"}, {"method": "r²SCAN", "program": "VASP 6.6.1", "values": {"formation energy": -2.001, "cohesive energy": 4.72}, "volume_above_measured_percent": -0.9}, {"method": "r²SCAN+D3", "program": "our DFT code", "values": {"formation energy": -2.031}, "volume_above_measured_percent": -2.6, "vCPU_hours": 0.15, "longest_run": "Our DFT code, r²SCAN+D3 relaxation (26 atoms, 3×3×3 k-mesh, 10 steps): 20 s on 4 vCPUs (AMD EPYC)"}, {"method": "r²SCAN+D4", "program": "our DFT code", "values": {"formation energy": -2.031}, "volume_above_measured_percent": -2.2, "vCPU_hours": 0.18, "longest_run": "Our DFT code, r²SCAN+D4 relaxation (26 atoms, 3×3×3 k-mesh, 10 steps): 24 s on 4 vCPUs (AMD EPYC)"}, {"method": "r²SCAN+rVV10", "program": "our DFT code", "values": {"formation energy": -2.045, "cohesive energy": 4.82}, "volume_above_measured_percent": -2.7, "vCPU_hours": 0.24, "longest_run": "Our DFT code, r²SCAN+rVV10 single point (26 atoms, 50 k-points, spin-polarised): 15 s on 4 vCPUs (AMD EPYC)"}, {"method": "SCAN", "program": "VASP 6.6.1", "values": {"formation energy": -2.037}, "volume_above_measured_percent": -2.1}], "hybrid functionals": [{"method": "B3LYP", "program": "our DFT code", "values": {"formation energy": -1.955}, "volume_above_measured_percent": 4.0, "vCPU_hours": 0.51, "longest_run": "Our DFT code, B3LYP single point with band energies (26 atoms, 3×3×3 k-mesh, bands at 1 k-point): 43 s on 16 vCPUs (Intel Xeon)"}, {"method": "HSE06", "program": "our DFT code", "values": {"formation energy": -1.922}, "volume_above_measured_percent": 1.3, "vCPU_hours": 0.48, "longest_run": "Our DFT code, HSE06 relaxation (26 atoms, 16 k-points, 7 steps): 46 s on 16 vCPUs (Intel Xeon)"}, {"method": "HSE06+D3", "program": "our DFT code", "values": {"formation energy": -1.98}, "volume_above_measured_percent": -3.1, "vCPU_hours": 0.45, "longest_run": "Our DFT code, HSE06+D3 relaxation (26 atoms, 16 k-points, 6 steps): 26 s on 16 vCPUs (AMD EPYC)"}, {"method": "HSEsol", "program": "our DFT code", "values": {"formation energy": -2.016}, "volume_above_measured_percent": -2.8, "vCPU_hours": 0.5, "longest_run": "Our DFT code, HSEsol relaxation (26 atoms, 16 k-points, 6 steps): 50 s on 16 vCPUs (AMD EPYC)"}, {"method": "PBE0", "program": "our DFT code", "values": {"formation energy": -1.929}, "volume_above_measured_percent": 1.1, "vCPU_hours": 0.37, "longest_run": "Our DFT code, PBE0 relaxation (26 atoms, 16 k-points, 7 steps): 25 s on 16 vCPUs (AMD EPYC)"}, {"method": "r²SCAN0", "program": "our DFT code", "values": {"formation energy": -2.047}, "volume_above_measured_percent": -2.1, "vCPU_hours": 0.45, "longest_run": "Our DFT code, r²SCAN0 relaxation (26 atoms, 16 k-points, 8 steps): 33 s on 16 vCPUs (AMD EPYC)"}, {"method": "r²SCANh", "program": "our DFT code", "values": {"formation energy": -2.018}, "volume_above_measured_percent": -1.2, "vCPU_hours": 0.4, "longest_run": "Our DFT code, r²SCANh relaxation (26 atoms, 16 k-points, 7 steps): 30 s on 16 vCPUs (Intel Xeon)"}]}, "without_a_value": [{"methods": ["AM05 in VASP"], "why": "It ran, and gave no value of this that we count. Its report says: Elemental S couldn't be calculated in AM05, so there is no formation energy."}, {"methods": ["OFR2 in VASP"], "why": "Our set-up doesn't run it."}]}